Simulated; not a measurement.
{"formula": "Ba2GeSb2", "space_group": "P2_1/c", "property": "spin–orbit splittings at the band edges", "method": {"name": "r²SCAN with spin–orbit coupling", "program": "dft", "known_error": "In our tests on 11 semiconductors with no atom heavier than tellurium, r²SCAN's split-off energies were typically 5% under the measured ones (in Carrier and Wei, arXiv:cond-mat/0403409), while its gaps are usually too narrow, and its spin splittings have had only one test against measurement (Sakano et al., arXiv:1205.3005)."}, "notes": ["The bands, and so the gap, were made self-consistent with spin–orbit coupling, with no atom moved.", "The crystal has an inversion, which with time reversal keeps every level twofold, so no band's spins are split.", "Coordinates of k are in the reciprocal axes of the conventional cell."], "caution": "The crystal's structure or ground state is in some doubt; see the notes after the results.", "values": {"r²SCAN_gap_without_the_coupling_eV": 0.49, "r²SCAN_gap_with_the_coupling_eV": 0.46, "valence_top_at": "Γ", "conduction_bottom_at": "near k = (0.19, 0.02, 0.38)", "valence_spin_splitting_meV": 0, "valence_spin_splitting_coefficient_α_eV_Å": 0, "conduction_spin_splitting_meV": 0, "conduction_spin_splitting_coefficient_α_eV_Å": 0}, "structure": {"cell": {"a": 9.227, "b": 10.134, "c": 8.077, "beta": 106.13}, "sites": [["Ba", "4e", 0.007, 0.1407, 0.2497], ["Ba", "4e", 0.4875, 0.1617, 0.1089], ["Ge", "4e", 0.3686, 0.5333, 0.9772], ["Sb", "4e", 0.2394, 0.0992, 0.6745], ["Sb", "4e", 0.2444, 0.6047, 0.6601]], "relaxed_in": "r²SCAN+rVV10", "starting_structure": "a guess, made by putting other elements into another crystal's structure, and relaxing or resizing it with learned potentials"}, "ground_state": {"method": "r²SCAN+rVV10", "program": "dft", "energy_above_hull_meV_per_atom": 0, "magnetic_order": "none"}, "notes_on_the_results": {"notes": ["Without the coupling, neither edge is a threefold level that lies clear of the other bands, so no split-off energy is given.", "The remaining notes are on the crystal's structure and ground state.", "In r²SCAN+rVV10, a gap as narrow as this crystal's is often half the real one, or less."]}, "run_times": {"this_property": ["r²SCAN single point (20 atoms, 16 k-points): 19 s on 4 vCPUs (AMD EPYC).", "r²SCAN single point (20 atoms, 60 k-points): 16 s on 16 vCPUs (AMD EPYC).", "r²SCAN single point with band energies, 3 runs (20 atoms, 36 k-points): from 14 s (bands at 10 k-points) to 44 s (bands at 76 k-points) on 16 vCPUs, summing to 74 s.", "r²SCAN+SOC single point with band energies (20 atoms, 24 k-points, with a search for the band edges over many further k-points): 40 s on 16 vCPUs (AMD EPYC).", "Together these used 36 vCPU-minutes."]}}